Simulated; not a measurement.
{"material": "amorphous Be₀.₈Y₀.₂O₁.₁ on GaAs", "family": "amorphous insulators on silicon, germanium and other cubic channels", "design": {"channel": "GaAs", "host": "Be", "guest": "Y", "share": 0.2, "nitrogen": 0}, "what": "one periodic stack of amorphous Be₀.₈Y₀.₂O₁.₁ and GaAs(001), with two interfaces", "formula": "Be64Ga48Y16As40O100", "method": "A stack is periodic, with two abrupt interfaces on GaAs(001), and has no native oxide, interlayer, hydrogen or fixed charge. Both of the channel's faces end in Ga. The insulator has just enough extra anions to take the electrons of the faces' cut bonds. The insulator was melted and quenched between the faces by the learned potential PET-MAD, with every mass set to 25 u, under restraints that keep the channel whole, its back bonds free of anions, the anions apart and the film unpolarised. Then r²SCAN relaxed it for up to about eight steps at one k-point, with the channel's inner planes held, and lined up the two sides by the potentials at their atoms. The insulator's edges are medians over 6 cells of the glass alone, which PET-MAD quenched and r²SCAN relaxed. They are from PBE0 with 1/ε∞ of exact exchange, in one snapshot of PET-MAD's zero-point and 300 K vibrations. The channel's edges are HSE06's at r²SCAN's lattice, with the valence edge raised as spin–orbit coupling raises r²SCAN's. The code is our DFT code, but for the channel's lattice and spin–orbit shift and the glass's ε∞, which are VASP's.", "check_against_measurements": {"summary": "This method failed its check, against internal photoemission from one group on 12 channels and photoemission from seven groups on silicon. Between channels, a change in the insulator's conduction edge over the channel's valence edge was 0.68 eV off (root mean square), where 0.5 was allowed and predicting no change gives 0.70. A change of insulator was 0.69 eV off for electrons, against 0.64, and 0.87 for holes, against 0.92. Without silica, both were about twice as far off as predicting no change. Against internal photoemission, the conduction edges of insulators other than silica lay 0.5 eV too low on silicon, on average, and 0.5 eV too high on germanium. Barriers for holes were 0.7 eV too high on average, and Al₂O₃'s and HfO₂'s on silicon 0.9 to 2.3 eV too high. Nine of the alloy channels weren't compared, SiGe among them. The channel's gap, which the barrier for electrons subtracts, is unchecked, as are the density, the permittivity and the bonds.", "properties": {}}, "caveats": ["The potential feels no long-range field, and it sets where the ions near the interface end up, and so the interface's dipole. Melting eight pairs again in r²SCAN moved their mean barriers by up to 0.7 eV, and the standard errors leave that out.", "A stack has a gap if r²SCAN gives it over 0.3 eV at its one k-point. The others are averaged in, and the mean is unsound if they are the majority.", "By our own rule, a cell is partly crystallised if its cations' strongest Bragg peak is over half a perfect crystal's. Glassy ones have 0.15 to 0.4 of it, and some lie between.", "The hybrid's gaps of these glasses can miss those of real films by about 2 eV either way. Silica's is 9.9 eV against a measured 8.9 (Afanas'ev and Stesmans, 2000)."], "this_stack": {"electron_barrier_ev": 2.183, "hole_barrier_ev": 3.81, "r2scan_gap_at_one_k_point_ev": 1.84}, "mean_of_all_stacks": {"electron_barrier_ev": 2.821, "hole_barrier_ev": 3.172, "percent_with_a_gap": 100.0}, "partly_crystallised": false, "strongest_bragg_peak_of_the_cations": 0.123, "mean_atom_of_the_channel_faces": {"bonds_to_insulator_anions": 2.0, "bonds_to_insulator_cations": 0.062, "bonds_along_the_face": 0.0, "share_with_under_four_bonds": 0.0}, "largest_force_left_ev_angstrom": 0.103, "quench_ps": 15.0, "structure_from_learned_potential": {"lattice_angstrom": [[11.336, 0.0, 0.0], [0.0, 11.336, 0.0], [0.0, 0.0, 31.312]], "sites_fractional": [["Ga", 0.016, 0.9722, 0.4606], ["Ga", 0.2682, 0.2768, 0.4532], ["Ga", 0.0013, 0.4951, 0.4456], ["Ga", 0.266, 0.784, 0.4395], ["Ga", 0.4817, 0.9877, 0.4612], ["Ga", 0.7849, 0.2702, 0.4627], ["Ga", 0.4882, 0.4876, 0.4528], ["Ga", 0.8032, 0.7703, 0.4532], ["As", 0.1319, 0.3747, 0.4045], ["As", 0.3845, 0.1329, 0.4116], ["As", 0.1242, 0.89, 0.3991], ["As", 0.3827, 0.6295, 0.4068], ["As", 0.6337, 0.3726, 0.4126], ["As", 0.8918, 0.127, 0.4165], ["As", 0.6319, 0.8772, 0.4158], ["As", 0.8892, 0.6338, 0.4024], ["Ga", 0.9991, 0.247, 0.3633], ["Ga", 0.2598, 0.0138, 0.3615], ["Ga", 0.0073, 0.7566, 0.3579], ["Ga", 0.2543, 0.5063, 0.3614], ["Ga", 0.5068, 0.254, 0.364], ["Ga", 0.7537, 0.0069, 0.3679], ["Ga", 0.5102, 0.7575, 0.3637], ["Ga", 0.751, 0.5019, 0.3636], ["As", 0.125, 0.125, 0.3168], ["As", 0.375, 0.375, 0.3168], ["As", 0.125, 0.625, 0.3168], ["As", 0.375, 0.875, 0.3168], ["As", 0.625, 0.125, 0.3168], ["As", 0.875, 0.375, 0.3168], ["As", 0.625, 0.625, 0.3168], ["As", 0.875, 0.875, 0.3168], ["Ga", 0.0, 0.0, 0.2715], ["Ga", 0.25, 0.25, 0.2715], ["Ga", 0.0, 0.5, 0.2715], ["Ga", 0.25, 0.75, 0.2715], ["Ga", 0.5, 0.0, 0.2715], ["Ga", 0.75, 0.25, 0.2715], ["Ga", 0.5, 0.5, 0.2715], ["Ga", 0.75, 0.75, 0.2715], ["As", 0.125, 0.375, 0.2263], ["As", 0.375, 0.125, 0.2263], ["As", 0.125, 0.875, 0.2263], ["As", 0.375, 0.625, 0.2263], ["As", 0.625, 0.375, 0.2263], ["As", 0.875, 0.125, 0.2263], ["As", 0.625, 0.875, 0.2263], ["As", 0.875, 0.625, 0.2263], ["Ga", 0.0, 0.25, 0.181], ["Ga", 0.25, 0.0, 0.181], ["Ga", 0.0, 0.75, 0.181], ["Ga", 0.25, 0.5, 0.181], ["Ga", 0.5, 0.25, 0.181], ["Ga", 0.75, 0.0, 0.181], ["Ga", 0.5, 0.75, 0.181], ["Ga", 0.75, 0.5, 0.181], ["As", 0.125, 0.125, 0.1358], ["As", 0.375, 0.375, 0.1358], ["As", 0.125, 0.625, 0.1358], ["As", 0.375, 0.875, 0.1358], ["As", 0.625, 0.125, 0.1358], ["As", 0.875, 0.375, 0.1358], ["As", 0.625, 0.625, 0.1358], ["As", 0.875, 0.875, 0.1358], ["Ga", 0.9996, 0.0028, 0.0886], ["Ga", 0.2521, 0.2484, 0.0906], ["Ga", 0.9955, 0.5048, 0.0907], ["Ga", 0.2531, 0.7474, 0.0908], ["Ga", 0.4977, 0.0037, 0.0899], ["Ga", 0.7558, 0.2493, 0.0899], ["Ga", 0.5034, 0.5016, 0.0882], ["Ga", 0.7503, 0.7497, 0.0891], ["As", 0.1262, 0.3802, 0.0494], ["As", 0.3741, 0.129, 0.0432], ["As", 0.1325, 0.8765, 0.0458], ["As", 0.3802, 0.6322, 0.0422], ["As", 0.6456, 0.3833, 0.0432], ["As", 0.8808, 0.1332, 0.0406], ["As", 0.6296, 0.8828, 0.0458], ["As", 0.8762, 0.628, 0.0419], ["Ga", 0.9965, 0.2838, 0.9987], ["Ga", 0.2655, 0.9808, 0.9973], ["Ga", 0.027, 0.7382, 0.0013], ["Ga", 0.2341, 0.5148, 0.0035], ["Ga", 0.5354, 0.2361, 0.0057], ["Ga", 0.7379, 0.018, 0.9982], ["Ga", 0.4811, 0.7919, 0.0004], ["Ga", 0.7868, 0.4839, 0.9905], ["O", 0.5673, 0.4366, 0.7107], ["O", 0.0488, 0.4495, 0.7531], ["Be", 0.6019, 0.6458, 0.6746], ["Y", 0.0427, 0.5775, 0.9167], ["Be", 0.205, 0.3222, 0.9363], ["Be", 0.091, 0.1445, 0.6986], ["O", 0.9307, 0.9184, 0.8819], ["O", 0.9126, 0.399, 0.9678], ["Be", 0.6345, 0.1044, 0.5306], ["Y", 0.9858, 0.7516, 0.7564], ["Be", 0.9584, 0.89, 0.6538], ["O", 0.1039, 0.4645, 0.5739], ["O", 0.5956, 0.9401, 0.901], ["Be", 0.6747, 0.3728, 0.7352], ["O", 0.1842, 0.0052, 0.9477], ["O", 0.2882, 0.7931, 0.6227], ["O", 0.9871, 0.788, 0.9464], ["Be", 0.4546, 0.4953, 0.8761], ["Be", 0.575, 0.6919, 0.8416], ["Be", 0.1586, 0.1388, 0.83], ["Be", 0.8401, 0.6878, 0.6685], ["Be", 0.3216, 0.3764, 0.8196], ["O", 0.3563, 0.4871, 0.6541], ["O", 0.2895, 0.2131, 0.916], ["O", 0.2049, 0.049, 0.7908], ["Be", 0.5501, 0.9461, 0.8555], ["Be", 0.5436, 0.9387, 0.6988], ["O", 0.1975, 0.6683, 0.5561], ["Be", 0.4336, 0.9619, 0.5591], ["O", 0.2924, 0.9008, 0.5515], ["O", 0.2263, 0.2663, 0.8344], ["O", 0.5085, 0.2866, 0.6425], ["O", 0.5575, 0.7358, 0.9534], ["O", 0.7895, 0.9902, 0.8186], ["Be", 0.5051, 0.3369, 0.5953], ["Be", 0.1426, 0.9539, 0.7069], ["Be", 0.1281, 0.3778, 0.8437], ["Be", 0.1709, 0.5143, 0.7708], ["Be", 0.7129, 0.1419, 0.7096], ["O", 0.7329, 0.6012, 0.6629], ["O", 0.9349, 0.6155, 0.6943], ["Be", 0.1644, 0.9071, 0.7936], ["Be", 0.0623, 0.0474, 0.7811], ["Be", 0.4173, 0.5718, 0.623], ["O", 0.1188, 0.4594, 0.671], ["O", 0.5432, 0.553, 0.5028], ["Be", 0.474, 0.7725, 0.7365], ["O", 0.4864, 0.061, 0.8376], ["O", 0.7542, 0.1975, 0.6641], ["Be", 0.1297, 0.5967, 0.5903], ["Be", 0.7393, 0.5387, 0.7945], ["O", 0.6337, 0.65, 0.5638], ["Be", 0.3077, 0.2747, 0.874], ["Be", 0.1387, 0.674, 0.5115], ["O", 0.1568, 0.6897, 0.8831], ["Y", 0.2389, 0.9929, 0.6191], ["Be", 0.233, 0.9097, 0.5051], ["O", 0.6645, 0.996, 0.688], ["O", 0.6192, 0.2317, 0.7313], ["O", 0.8997, 0.8744, 0.4794], ["Y", 0.5024, 0.1269, 0.9186], ["O", 0.2159, 0.4751, 0.8182], ["Y", 0.7957, 0.0818, 0.8879], ["Be", 0.8473, 0.4996, 0.6857], ["O", 0.5407, 0.8336, 0.8275], ["Be", 0.9291, 0.2497, 0.8373], ["Be", 0.1828, 0.1182, 0.919], ["O", 0.6482, 0.6963, 0.8861], ["O", 0.892, 0.008, 0.6657], ["O", 0.3906, 0.9031, 0.9749], ["Be", 0.2633, 0.2089, 0.6885], ["O", 0.3705, 0.7136, 0.7592], ["O", 0.4078, 0.5545, 0.5743], ["Be", 0.252, 0.5289, 0.6845], ["O", 0.082, 0.659, 0.6282], ["O", 0.51, 0.6797, 0.6362], ["Be", 0.9024, 0.0113, 0.7196], ["Be", 0.2715, 0.7769, 0.5727], ["O", 0.1463, 0.0752, 0.8736], ["O", 0.4009, 0.3714, 0.8642], ["O", 0.6389, 0.1968, 0.8794], ["O", 0.0142, 0.156, 0.806], ["Y", 0.6972, 0.838, 0.7799], ["Be", 0.6448, 0.6352, 0.5145], ["O", 0.5743, 0.6968, 0.7187], ["O", 0.1197, 0.6126, 0.9798], ["O", 0.1105, 0.391, 0.8961], ["O", 0.8001, 0.2251, 0.8116], ["O", 0.3607, 0.404, 0.474], ["O", 0.9937, 0.3711, 0.8245], ["O", 0.0706, 0.5566, 0.4976], ["O", 0.5239, 0.0281, 0.517], ["Be", 0.7564, 0.6218, 0.9035], ["Be", 0.8178, 0.3162, 0.6714], ["O", 0.7153, 0.5591, 0.9447], ["Be", 0.0616, 0.5872, 0.6703], ["Be", 0.0171, 0.2907, 0.9117], ["Y", 0.5084, 0.5446, 0.7646], ["O", 0.0908, 0.2398, 0.9511], ["Be", 0.1718, 0.7492, 0.652], ["O", 0.8682, 0.4184, 0.4724], ["Be", 0.5258, 0.3066, 0.698], ["Be", 0.3146, 0.2008, 0.5916], ["O", 0.4629, 0.5943, 0.8408], ["O", 0.1496, 0.6541, 0.7745], ["O", 0.2101, 0.0709, 0.6842], ["Be", 0.2352, 0.7244, 0.7387], ["Be", 0.3705, 0.3432, 0.6551], ["O", 0.9823, 0.2121, 0.674], ["Be", 0.3468, 0.3587, 0.7418], ["O", 0.8457, 0.8098, 0.6506], ["O", 0.2057, 0.6658, 0.6924], ["Be", 0.5551, 0.7326, 0.5901], ["O", 0.6769, 0.1027, 0.5775], ["O", 0.3819, 0.2792, 0.7046], ["O", 0.2847, 0.4211, 0.958], ["O", 0.4967, 0.8525, 0.5851], ["O", 0.4004, 0.075, 0.5939], ["Be", 0.8294, 0.5259, 0.5014], ["O", 0.0365, 0.0425, 0.7301], ["O", 0.5149, 0.9033, 0.745], ["O", 0.1521, 0.2592, 0.72], ["O", 0.6196, 0.1152, 0.9764], ["Y", 0.7524, 0.5088, 0.5981], ["Be", 0.1639, 0.138, 0.5264], ["O", 0.2623, 0.4665, 0.7333], ["O", 0.4555, 0.9282, 0.663], ["Y", 0.1282, 0.8907, 0.8924], ["O", 0.8654, 0.7756, 0.8138], ["O", 0.3902, 0.3032, 0.571], ["Y", 0.2764, 0.666, 0.8308], ["Be", 0.4209, 0.4113, 0.9456], ["Be", 0.8689, 0.655, 0.8348], ["Be", 0.9724, 0.4705, 0.7935], ["O", 0.251, 0.857, 0.8297], ["O", 0.8218, 0.1094, 0.7415], ["O", 0.1806, 0.1465, 0.5765], ["O", 0.8753, 0.5639, 0.796], ["Be", 0.5822, 0.608, 0.9355], ["O", 0.7602, 0.6421, 0.4902], ["Be", 0.1369, 0.3989, 0.716], ["Y", 0.5682, 0.0948, 0.632], ["Be", 0.9093, 0.902, 0.8314], ["O", 0.8803, 0.512, 0.5469], ["O", 0.1331, 0.0196, 0.5003], ["Be", 0.7867, 0.916, 0.6801], ["Y", 0.5992, 0.2563, 0.8151], ["O", 0.8098, 0.3863, 0.7162], ["O", 0.6588, 0.6488, 0.8007], ["O", 0.1821, 0.8597, 0.7429], ["O", 0.7414, 0.1935, 0.5136], ["Y", 0.957, 0.2666, 0.7504], ["Y", 0.3822, 0.9588, 0.7942], ["Be", 0.531, 0.5301, 0.5542], ["Y", 0.286, 0.4291, 0.5387], ["O", 0.5982, 0.4206, 0.5767], ["Be", 0.7931, 0.1703, 0.565], ["O", 0.815, 0.9714, 0.949], ["O", 0.027, 0.9158, 0.8011], ["Y", 0.0599, 0.3083, 0.6195], ["Be", 0.8782, 0.1411, 0.645], ["O", 0.4832, 0.5181, 0.923], ["O", 0.417, 0.3654, 0.7834], ["O", 0.4863, 0.2964, 0.9546], ["O", 0.1696, 0.7835, 0.4879], ["Be", 0.902, 0.8831, 0.9296], ["Be", 0.6016, 0.8071, 0.9147], ["Be", 0.4326, 0.8235, 0.6314], ["O", 0.263, 0.2592, 0.6389], ["O", 0.9247, 0.223, 0.8866], ["Be", 0.0121, 0.5001, 0.539], ["O", 0.6681, 0.4262, 0.7853], ["O", 0.0941, 0.8772, 0.6629], ["O", 0.8747, 0.6144, 0.8809], ["O", 0.8982, 0.19, 0.5951], ["O", 0.1958, 0.2575, 0.505], ["Be", 0.8131, 0.102, 0.7915], ["O", 0.8428, 0.8778, 0.7293], ["O", 0.3458, 0.9021, 0.4697], ["O", 0.8704, 0.417, 0.6427]]}, "structure_after_r2scan": {"lattice_angstrom": [[11.336, 0.0, 0.0], [0.0, 11.336, 0.0], [0.0, 0.0, 31.312]], "sites_fractional": [["Ga", 0.0081, 0.958, 0.4599], ["Ga", 0.2591, 0.2629, 0.4527], ["Ga", 0.9893, 0.4807, 0.4441], ["Ga", 0.2579, 0.7685, 0.4388], ["Ga", 0.4704, 0.9714, 0.4606], ["Ga", 0.7731, 0.2554, 0.4618], ["Ga", 0.4788, 0.4743, 0.4531], ["Ga", 0.7932, 0.7582, 0.454], ["As", 0.1268, 0.3666, 0.4041], ["As", 0.3797, 0.1232, 0.4119], ["As", 0.1204, 0.8813, 0.3989], ["As", 0.3798, 0.6199, 0.4068], ["As", 0.6269, 0.3637, 0.4125], ["As", 0.8877, 0.1184, 0.4163], ["As", 0.6265, 0.869, 0.416], ["As", 0.8828, 0.6262, 0.4026], ["Ga", 0.9941, 0.2413, 0.3629], ["Ga", 0.255, 0.0082, 0.3616], ["Ga", 0.0014, 0.7504, 0.358], ["Ga", 0.2496, 0.5006, 0.3614], ["Ga", 0.501, 0.248, 0.3638], ["Ga", 0.7502, 0.0015, 0.3679], ["Ga", 0.5061, 0.7525, 0.3638], ["Ga", 0.7455, 0.4962, 0.3637], ["As", 0.125, 0.125, 0.3168], ["As", 0.375, 0.375, 0.3168], ["As", 0.125, 0.625, 0.3168], ["As", 0.375, 0.875, 0.3168], ["As", 0.625, 0.125, 0.3168], ["As", 0.875, 0.375, 0.3168], ["As", 0.625, 0.625, 0.3168], ["As", 0.875, 0.875, 0.3168], ["Ga", 0.0, 0.0, 0.2715], ["Ga", 0.25, 0.25, 0.2715], ["Ga", 0.0, 0.5, 0.2715], ["Ga", 0.25, 0.75, 0.2715], ["Ga", 0.5, 0.0, 0.2715], ["Ga", 0.75, 0.25, 0.2715], ["Ga", 0.5, 0.5, 0.2715], ["Ga", 0.75, 0.75, 0.2715], ["As", 0.125, 0.375, 0.2263], ["As", 0.375, 0.125, 0.2263], ["As", 0.125, 0.875, 0.2263], ["As", 0.375, 0.625, 0.2263], ["As", 0.625, 0.375, 0.2263], ["As", 0.875, 0.125, 0.2263], ["As", 0.625, 0.875, 0.2263], ["As", 0.875, 0.625, 0.2263], ["Ga", 0.0, 0.25, 0.181], ["Ga", 0.25, 0.0, 0.181], ["Ga", 0.0, 0.75, 0.181], ["Ga", 0.25, 0.5, 0.181], ["Ga", 0.5, 0.25, 0.181], ["Ga", 0.75, 0.0, 0.181], ["Ga", 0.5, 0.75, 0.181], ["Ga", 0.75, 0.5, 0.181], ["As", 0.125, 0.125, 0.1358], ["As", 0.375, 0.375, 0.1358], ["As", 0.125, 0.625, 0.1358], ["As", 0.375, 0.875, 0.1358], ["As", 0.625, 0.125, 0.1358], ["As", 0.875, 0.375, 0.1358], ["As", 0.625, 0.625, 0.1358], ["As", 0.875, 0.875, 0.1358], ["Ga", 0.9997, 0.0025, 0.0884], ["Ga", 0.2498, 0.2494, 0.0911], ["Ga", 0.9928, 0.5067, 0.0913], ["Ga", 0.2517, 0.7467, 0.0904], ["Ga", 0.4959, 0.003, 0.0898], ["Ga", 0.7533, 0.2492, 0.0903], ["Ga", 0.4991, 0.5042, 0.0881], ["Ga", 0.7493, 0.7498, 0.09], ["As", 0.1191, 0.3783, 0.0503], ["As", 0.3664, 0.1255, 0.0435], ["As", 0.1274, 0.8696, 0.0444], ["As", 0.3735, 0.6308, 0.0399], ["As", 0.6369, 0.3813, 0.0441], ["As", 0.8766, 0.1318, 0.0408], ["As", 0.6264, 0.878, 0.0459], ["As", 0.8707, 0.6273, 0.0425], ["Ga", 0.9818, 0.2894, 0.0002], ["Ga", 0.2612, 0.9718, 0.9962], ["Ga", 0.0219, 0.7283, 0.9995], ["Ga", 0.2245, 0.5069, 0.0025], ["Ga", 0.5291, 0.2316, 0.0073], ["Ga", 0.7361, 0.0121, 0.9993], ["Ga", 0.4772, 0.794, 0.999], ["Ga", 0.7701, 0.4863, 0.9932], ["O", 0.5459, 0.4096, 0.7103], ["O", 0.0259, 0.42, 0.7508], ["Be", 0.5845, 0.6119, 0.6754], ["Y", 0.0129, 0.5439, 0.9181], ["Be", 0.203, 0.2789, 0.9483], ["Be", 0.0654, 0.1143, 0.6972], ["O", 0.9032, 0.8921, 0.8797], ["O", 0.9001, 0.4079, 0.9701], ["Be", 0.6213, 0.0827, 0.5293], ["Y", 0.9657, 0.724, 0.7547], ["Be", 0.9402, 0.8586, 0.6511], ["O", 0.0849, 0.4361, 0.5727], ["O", 0.5756, 0.9195, 0.8956], ["Be", 0.6534, 0.345, 0.7348], ["O", 0.1796, 0.9697, 0.9452], ["O", 0.2677, 0.7593, 0.6212], ["O", 0.9708, 0.7775, 0.946], ["Be", 0.4283, 0.4735, 0.8767], ["Be", 0.5498, 0.6641, 0.8403], ["Be", 0.1401, 0.1066, 0.8282], ["Be", 0.8235, 0.656, 0.6676], ["Be", 0.2941, 0.3472, 0.8204], ["O", 0.3362, 0.4589, 0.6529], ["O", 0.271, 0.1822, 0.9187], ["O", 0.1835, 0.0175, 0.7887], ["Be", 0.538, 0.9239, 0.8484], ["Be", 0.5155, 0.8978, 0.6923], ["O", 0.1789, 0.641, 0.5551], ["Be", 0.4211, 0.9371, 0.5582], ["O", 0.2789, 0.8742, 0.5515], ["O", 0.201, 0.2369, 0.8362], ["O", 0.4885, 0.26, 0.6427], ["O", 0.5283, 0.7252, 0.9502], ["O", 0.7618, 0.9514, 0.8154], ["Be", 0.4858, 0.3138, 0.5956], ["Be", 0.1192, 0.9232, 0.7052], ["Be", 0.0983, 0.3501, 0.8414], ["Be", 0.1472, 0.484, 0.7688], ["Be", 0.7006, 0.1369, 0.7103], ["O", 0.7153, 0.5691, 0.6635], ["O", 0.9164, 0.5838, 0.6939], ["Be", 0.1441, 0.8767, 0.7929], ["Be", 0.0392, 0.0136, 0.7799], ["Be", 0.3985, 0.5468, 0.6228], ["O", 0.0999, 0.4287, 0.6693], ["O", 0.5355, 0.5338, 0.5038], ["Be", 0.4525, 0.7369, 0.7339], ["O", 0.4854, 0.032, 0.8225], ["O", 0.735, 0.1672, 0.6629], ["Be", 0.1087, 0.569, 0.5887], ["Be", 0.7159, 0.5041, 0.795], ["O", 0.6214, 0.6271, 0.5657], ["Be", 0.2791, 0.2532, 0.8771], ["Be", 0.1238, 0.6516, 0.51], ["O", 0.123, 0.6586, 0.8805], ["Y", 0.234, 0.9637, 0.6199], ["Be", 0.2215, 0.8885, 0.5049], ["O", 0.6371, 0.9334, 0.6756], ["O", 0.5968, 0.2057, 0.7296], ["O", 0.8911, 0.8625, 0.4793], ["Y", 0.4853, 0.0914, 0.9287], ["O", 0.1881, 0.4434, 0.8157], ["Y", 0.7687, 0.0577, 0.885], ["Be", 0.8272, 0.4674, 0.6852], ["O", 0.5186, 0.8037, 0.8246], ["Be", 0.9077, 0.2135, 0.8374], ["Be", 0.1841, 0.0729, 0.9139], ["O", 0.6216, 0.672, 0.885], ["O", 0.8699, 0.976, 0.6632], ["O", 0.406, 0.926, 0.9746], ["Be", 0.2403, 0.18, 0.6877], ["O", 0.3481, 0.6816, 0.757], ["O", 0.3931, 0.5341, 0.5739], ["Be", 0.2308, 0.4985, 0.6831], ["O", 0.0602, 0.6285, 0.6269], ["O", 0.4917, 0.6532, 0.6376], ["Be", 0.8753, 0.9794, 0.7169], ["Be", 0.2535, 0.7489, 0.5713], ["O", 0.1368, 0.0382, 0.871], ["O", 0.3671, 0.3527, 0.8663], ["O", 0.6041, 0.1636, 0.8809], ["O", 0.9939, 0.1207, 0.8061], ["Y", 0.6724, 0.8005, 0.7759], ["Be", 0.6346, 0.6189, 0.5159], ["O", 0.5574, 0.6611, 0.7201], ["O", 0.1116, 0.6022, 0.977], ["O", 0.0712, 0.3741, 0.8903], ["O", 0.774, 0.1808, 0.8156], ["O", 0.3508, 0.3903, 0.4742], ["O", 0.9653, 0.3328, 0.8189], ["O", 0.0542, 0.5354, 0.4973], ["O", 0.5114, 0.0051, 0.5172], ["Be", 0.7322, 0.6029, 0.9035], ["Be", 0.816, 0.2805, 0.6707], ["O", 0.6923, 0.5528, 0.947], ["Be", 0.0417, 0.5565, 0.6693], ["Be", 0.0042, 0.2653, 0.9104], ["Y", 0.4855, 0.5118, 0.7654], ["O", 0.0725, 0.2354, 0.9542], ["Be", 0.1502, 0.7187, 0.6504], ["O", 0.856, 0.4044, 0.4706], ["Be", 0.5044, 0.28, 0.6968], ["Be", 0.2978, 0.1761, 0.5905], ["O", 0.4368, 0.5683, 0.8404], ["O", 0.1265, 0.6234, 0.7727], ["O", 0.1834, 0.0433, 0.6828], ["Be", 0.2129, 0.6928, 0.7372], ["Be", 0.3507, 0.3146, 0.6543], ["O", 0.9554, 0.1857, 0.6732], ["Be", 0.3228, 0.3266, 0.7421], ["O", 0.8321, 0.7742, 0.6472], ["O", 0.1827, 0.6345, 0.6911], ["Be", 0.5421, 0.7087, 0.5919], ["O", 0.6635, 0.0804, 0.5761], ["O", 0.3601, 0.2486, 0.7048], ["O", 0.2709, 0.3936, 0.9607], ["O", 0.4813, 0.8276, 0.5865], ["O", 0.3878, 0.0531, 0.5923], ["Be", 0.8161, 0.5108, 0.5001], ["O", 0.0102, 0.0123, 0.7288], ["O", 0.4933, 0.8678, 0.7397], ["O", 0.1278, 0.2291, 0.7191], ["O", 0.6166, 0.11, 0.9796], ["Y", 0.7376, 0.4801, 0.5978], ["Be", 0.1539, 0.1172, 0.5257], ["O", 0.2401, 0.4352, 0.732], ["O", 0.4111, 0.9016, 0.6618], ["Y", 0.0999, 0.8547, 0.8902], ["O", 0.8436, 0.7429, 0.8112], ["O", 0.3699, 0.2833, 0.5718], ["Y", 0.2473, 0.634, 0.8304], ["Be", 0.4057, 0.3901, 0.9461], ["Be", 0.8454, 0.6242, 0.8337], ["Be", 0.9473, 0.4398, 0.7908], ["O", 0.2305, 0.8242, 0.8279], ["O", 0.796, 0.0798, 0.7405], ["O", 0.167, 0.1228, 0.576], ["O", 0.851, 0.5307, 0.7958], ["Be", 0.5583, 0.5947, 0.9348], ["O", 0.7494, 0.6298, 0.4911], ["Be", 0.1147, 0.3692, 0.7143], ["Y", 0.5559, 0.0671, 0.6303], ["Be", 0.8816, 0.8701, 0.8294], ["O", 0.8629, 0.488, 0.5459], ["O", 0.1251, 0.9992, 0.5004], ["Be", 0.7641, 0.8774, 0.6743], ["Y", 0.57, 0.2179, 0.8165], ["O", 0.7911, 0.3522, 0.7157], ["O", 0.6358, 0.6145, 0.8013], ["O", 0.1602, 0.8296, 0.7415], ["O", 0.7287, 0.1728, 0.5124], ["Y", 0.9411, 0.235, 0.7517], ["Y", 0.3626, 0.9223, 0.789], ["Be", 0.5175, 0.5095, 0.5545], ["Y", 0.2704, 0.4109, 0.5376], ["O", 0.5795, 0.3974, 0.5776], ["Be", 0.7798, 0.1453, 0.5625], ["O", 0.7967, 0.9585, 0.9481], ["O", 0.0056, 0.8837, 0.8004], ["Y", 0.045, 0.2775, 0.6175], ["Be", 0.8575, 0.1082, 0.6425], ["O", 0.4628, 0.4987, 0.9232], ["O", 0.3904, 0.3325, 0.7844], ["O", 0.4707, 0.2757, 0.9552], ["O", 0.1608, 0.7607, 0.4869], ["Be", 0.8808, 0.8673, 0.9287], ["Be", 0.5767, 0.7881, 0.9105], ["Be", 0.4086, 0.7926, 0.6305], ["O", 0.2442, 0.2306, 0.6391], ["O", 0.9096, 0.1924, 0.8871], ["Be", 0.9945, 0.4736, 0.5373], ["O", 0.6455, 0.3921, 0.785], ["O", 0.0744, 0.8463, 0.662], ["O", 0.8488, 0.5892, 0.8806], ["O", 0.8829, 0.1608, 0.594], ["O", 0.1864, 0.2378, 0.5045], ["Be", 0.783, 0.0654, 0.7903], ["O", 0.8197, 0.8458, 0.7264], ["O", 0.3362, 0.885, 0.4699], ["O", 0.8558, 0.388, 0.6423]]}, "definitions": "The barrier for holes is the channel's valence edge less the insulator's, and that for electrons is the insulator's conduction edge less the channel's. By our own rule, the glass's valence edge passes over one filled level for every 20 anions, which in oxides usually puts it 0.2 to 0.7 eV under the highest, and with nitrogen can put it further. Its conduction edge passes over up to as many empty levels that are spread over fewer than ten atoms.", "run_times": ["r²SCAN and HSE06 on the channel's crystal in our DFT code (8 atoms): 46 s on 16 vCPUs (Intel Xeon).", "melt, quench and vibrations of the glass with PET-MAD, 6 runs (126 atoms): 1,318 to 4,659 s each on 4 vCPUs (AMD EPYC, Intel Xeon).", "r²SCAN relaxation of the glass in our DFT code, 6 runs (126 atoms): 101 to 212 s each on 16 vCPUs (AMD EPYC, Intel Xeon).", "levels of the glass in our DFT code, once with HSE06 and twice with dielectric-dependent PBE0, 6 runs (126 atoms): 163 to 293 s each on 16 vCPUs (AMD EPYC, Intel Xeon).", "melt and quench of the insulator on the channel with PET-MAD, 10 runs (268 atoms): 746 to 2,646 s each on 16 vCPUs (AMD EPYC, Intel Xeon).", "r²SCAN relaxation of the stack in our DFT code, 10 runs (268 atoms): 151 to 415 s each on 16 vCPUs (AMD EPYC, Intel Xeon)."]}